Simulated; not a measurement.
{"formula": "CuF2", "space_group": "P2_1/c", "property": "relaxed structure and ground state", "method": {"name": "r²SCAN+D4", "program": "dft", "in_general": "The crystal is relaxed with density functional theory in a plane-wave PAW code, using r²SCAN+D4, with spin. That is r²SCAN, a meta-GGA functional, with the D4 correction for dispersion forces. DFT starts from a learned potential's guess (PET-MAD or PET-OMat) where that lies near the starting structure, and from the starting structure too where the guess goes far. A few collinear magnetic orders are tried wherever a moment survives, and the relaxation keeps the starting symmetry unless such an order lowers it. All this is at 0 K, for perfectly ordered crystals, without zero-point energy, spin–orbit coupling or a Hubbard U. D4 adds an attraction between pairs of atoms, whose strength goes by their elements, their numbers of neighbours and their estimated charges, and a term for triples. For many elements the pairs' strength can change abruptly with the number of neighbours, which put steps of up to 40 meV per atom in the energies of their measured crystals as we scaled the cells. Such steps turned up with Be, Na, Mg, K, Ca, Cr, Mn, Fe, Co, Ni, Rb, Sr, Tc, Ru, Pd, In, Sn, Cs, Ba, Eu, Re, Os, Tl and Pb, though seldom with some of them. Smaller ones, of up to about 7 meV per atom, also turned up with some of the other elements, most often Mo and W."}, "structure": {"cell": {"a": 3.319, "b": 4.514, "c": 5.295, "beta": 120.7}, "sites": [["Cu", "2a", 0, 0, 0], ["F", "4e", 0.2496, 0.1983, 0.7899]], "relaxed_in": "r²SCAN+D4", "starting_structure": "a measured one from the Crystallography Open Database", "before_relaxation": {"space_group": "P2_1/c", "cell": {"a": 3.309, "b": 4.569, "c": 5.362, "beta": 121.11}, "sites": [["Cu", "2a", 0, 0, 0], ["F", "4e", 0.2558, 0.2032, 0.7951]]}}, "values": {"volume_Å3_per_atom": 11.37, "density_g_per_cm3": 4.94, "formation_energy_eV_per_atom": -1.832, "band_gap_eV": 1.35, "least_direct_gap_eV": 1.55, "magnetic_order": "antiferromagnetic", "net_spin_moment_μB_per_formula_unit": 0.0, "largest_atomic_spin_moment_μB": 0.74}, "measured": ["Measured at an unlisted temperature: a = 3.309 Å, b = 4.569 Å, c = 5.362 Å and β = 121.11° (Fischer et al., Journal of Physics and Chemistry of Solids 35, 1683, 1974; COD 1533167). The relaxed volume is 1.7% smaller. In the measured cell, the relaxed fractional coordinates put every atom within 0.04 Å of its measured place."], "notes_on_the_results": {"notes": ["Relaxed CuF₂: space group P2_1/c, 6 atoms in the primitive cell, 11.37 Å³ per atom, 4.94 g/cm³", "Neighbours: Cu has 6 F (2 at 1.90, 2 at 1.91 and 2 at 2.33 Å) [CuF₆ octahedron, uneven bonds, angles 77 to 103°]. F has 3 Cu (1 at 1.90, 1 at 1.91 and 1 at 2.33 Å, the nearest two 132° apart). The shortest Cu–Cu distance is 3.32 Å.", "The strongest bonds, judged by their lengths, form a three-dimensional network, which would be layers without the Cu–F bonds of 2.33 Å or more.", "Formation energy: −1.832 eV per atom, from fcc Cu (space group Fm-3m) and F₂ molecules.", "Magnetism: antiferromagnetic, with no net moment. Spins are opposed in all of the Cu–Cu pairs at 3.32 Å and in all at 3.48 Å. The spins form alternating (1 0 −2) layers, 2.5 Å apart. The moments within atomic spheres, whose radii are about 0.4 of each atom's shortest bond and so grow with it, are Cu ±0.74 μB.", "This is the lowest state found from 11 collinear starts. On the structure relaxed from parallel spins, rougher runs with fewer k-points give the states these energies in meV per Cu, by the share of Cu–Cu pairs that are opposed: this order (all at 3.32 Å, all at 3.47 Å and none at 4.48 Å), −24; none at 3.32 Å, all at 3.47 Å and none at 4.48 Å, −18.4; none at 3.32 Å, half at 3.47 Å and all at 4.48 Å, −12.1; none at 3.32 Å, half at 3.47 Å and none at 4.48 Å, −11.7; parallel, 0. With each relaxed and with the full k-points, this state lies 26 meV per Cu below parallel spins. The list leaves out further states, from −7.9 up.", "Band gap (r²SCAN+D4): 1.35 eV, indirect. The least direct gap is 1.55 eV. That is in the zone of the magnetic cell, which is twice as large as the crystal's primitive cell and folds its bands."]}, "run_times": {"this_calculation": ["r²SCAN+D4 single point, 17 runs: from 4 s (6 atoms, 160 k-points, light settings) to 37 s (6 atoms, 528 k-points, spin-polarised) on 4 vCPUs, summing to 4.5 min.", "r²SCAN+D4 single point, 2 runs (12 atoms, spin-polarised): 5 s (294 k-points) and 9 s (96 k-points, light settings) on 16 vCPUs.", "r²SCAN+D4 relaxation, 2 runs (spin-polarised): 5 s (12 atoms, 72 k-points, 6 steps) and 8 s (6 atoms, 280 k-points, 9 steps) on 16 vCPUs (AMD EPYC).", "r²SCAN+D4 single point with band energies, 2 runs (12 atoms, 294 k-points, spin-polarised): 8 s (bands at 15 k-points) and 17 s (bands at 153 k-points) on 16 vCPUs.", "Together these used 32 vCPU-minutes."]}}